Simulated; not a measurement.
{"formula": "LaAs2", "space_group": "Cc", "property": "point defect", "of": {"defect": "Se on As's site", "site": ["As", "4a", 0.2029, 0.3772, 0.0967]}, "method": {"name": "r²SCAN supercell at one k-point, searched from several starting structures in PBEsol, corrected for its size, and set against HSE06's band edges", "program": "VASP 6.6.1, with our DFT code for the band edges and the permittivity, and pydefect 0.10.1 for the correction"}, "notes": ["Only the nearest neighbours are listed, so longer bonds may be left out."], "caution": "Some of these results are doubtful; see the notes after them.", "values": {"host_band_gap_eV": 1.05, "stable_charges": [1, 0], "further_charges_may_be_stable": true, "transition_levels": [{"charges": "+1/0", "above_valence_band_eV": 1.04, "below_conduction_band_eV": 0.01, "kind": "shallow donor"}], "formation_energy_with_fermi_level_at_valence_band_top_eV": {"+1": -0.26, "0": 0.78}, "formation_energy_with_fermi_level_in_mid_gap_eV": 0.27, "growth_for_these_energies": {"favours_the_defect": "most", "chemical_potentials_from_elements_at_0_K_eV": {"Se": -1.68, "As": 0.0}, "in_equilibrium_with": ["solid LaAsSe (structure by analogy)"]}}, "structure": {"cell": {"a": 12.981, "b": 14.556, "c": 9.155, "beta": 134.81}, "sites": [["La", "4a", 0, 0.0405, 0], ["La", "4a", 0.1048, 0.4584, 0.304], ["La", "4a", 0.1833, 0.2218, 0.6023], ["La", "4a", 0.3898, 0.1973, 0.2067], ["As", "4a", 0.0803, 0.1286, 0.7864], ["As", "4a", 0.2029, 0.3772, 0.0967], ["As", "4a", 0.2926, 0.1274, 0.4276], ["As", "4a", 0.3136, 0.0256, 0.6752], ["As", "4a", 0.3201, 0.3735, 0.9687], ["As", "4a", 0.3947, 0.3725, 0.6937], ["As", "4a", 0.479, 0.1188, 0.9879], ["As", "4a", 0.4858, 0.2477, 0.6289]], "relaxed_in": "r²SCAN", "starting_structure": "a measured one from the Crystallography Open Database"}, "ground_state": {"method": "r²SCAN", "program": "our DFT code", "energy_above_hull_meV_per_atom": 0, "magnetic_order": "none"}, "notes_on_the_results": {"notes": ["Charges from +1 to −1 were calculated, in a supercell of 48 atoms whose images lie 9.8 Å apart. There, at one mean-value k-point, away from Γ, VASP relaxed eleven defect structures with PBEsol, and then, with r²SCAN, the best at each charge that the defect held. A relaxation stops, often at its first step in the second functional, once it is predicted to gain under 4 meV more in the first or 8 meV in the second, and that gain is counted. One that runs out of steps may have up to 50 meV left. The size correction (after Kumagai and Oba) uses a static permittivity of 25 to 26 by axis. Of three sites it is on the one that is lowest at a charge of +1, by 1.29 and 1.29 eV in PBEsol. Its other charges were started only there, and on another site its levels may differ. Of the eight sites that As has, only three were calculated.", "Aligned by the mean electrostatic potential, HSE06's valence-band top lies 0.16 eV below r²SCAN's, and its conduction-band bottom 0.09 eV above r²SCAN's, whose gap is 0.80 eV with the supercell's settings. Unless it is said below, a deep level stays put while those edges move, so its depth changes by that edge's shift.", "The level (+1/0) is shallow: no deeper state of its electron was found by a search that began in PBEsol, and a hydrogen-like model with a calculated band mass of 0.54 free-electron masses binds it by roughly 0.011 eV.", "At a charge of +1, it has 5 La at 3.08 to 3.23 Å and 2 As at 3.14 to 3.53 Å, where As had 2 As at 2.49 to 3.54 Å and 5 La at 3.12 to 3.21 Å.", "Much of the conduction-band bottom lies on La, whose 4f levels r²SCAN misplaces, so the defect's levels are less sure than usual. At a charge of −1 the extra electrons spread widely from each of the search's usual starting structures that settled in PBEsol, whose conduction band lies too low. So three distorted starting structures were relaxed again at a k-point where that band lies 0.11 eV higher. None gave a settled structure with those electrons localised in the gap. A DX centre isn't ruled out.", "With the Fermi level less than 0.26 eV above the valence-band top its energy is below zero, so it would form until it had pushed the Fermi level back.", "Another form of this crystal is 1 meV per atom lower, so this one may be unstable to a distortion that this supercell can't hold.", "The remaining notes are on the crystal's structure and ground state.", "At its size, the gap in r²SCAN is typically 20 to 40% too narrow, by our tests, and can be under half the real one."], "on_the_method": {"known_error": "Twenty donors' levels were 0.15 eV from measured ones on average, but the seven deeper than 0.1 eV were 0.4 off and the worst 1.4; formation energies were 0.5 eV off for Schottky and Frenkel pairs, nearly all in halides, and a like calculation of neutral oxygen vacancies was 0.8 eV off."}}, "run_times": {"this_property": ["Our DFT code, r²SCAN single point (24 atoms, 16 k-points): 32 s on 4 vCPUs (Intel Xeon).", "Our DFT code, HSE06 single point with band energies (24 atoms, 3×3×3 k-mesh, bands at 3 k-points): 11 min on 32 vCPUs (Intel Xeon).", "Our DFT code, r²SCAN single point with band energies (24 atoms, 36 k-points, bands at 4 k-points): 29 s on 16 vCPUs (Intel Xeon).", "Our DFT code, r²SCAN DFPT Γ-point phonons, permittivity and Born charges with their ground state (24 atoms, 48 k-points, further k-points of its own for the field's response): 14 min on 16 vCPUs (Intel Xeon).", "pydefect, finite-size charge corrections, 10 runs: 2 to 3 s each on 4 vCPUs, summing to 23 s.", "Its runs, timed or not, include those on the perfect crystal, and any on an element, but not those behind its hull of competing phases."]}}